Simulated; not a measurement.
{"formula": "ScSn2", "space_group": "Cmmm", "property": "electric field gradients and quadrupole couplings", "method": {"name": "r²SCAN", "program": "dft", "known_error": "In our tests on 74 crystals, 83 quadrupole couplings of various elements lay typically 10% from the measured ones, and within 25% four times in five, though small ones can be far off."}, "notes": ["The gradients are for atoms at rest. Vzz is the tensor's principal value of largest size. A coupling is the size of eQVzz/h, for the isotope's tabulated quadrupole moment Q (Stone, IAEA, INDC(NDS)-0833, 2021). A site's number counts its element's sites in the structure's order.", "Spin–orbit coupling is left out, which can move the gradients at and beside Sn. In our tests it moved some heavy elements' by next to nothing, and Bi's in Bi₂Se₃ by over half."], "caution": "Some of these results are doubtful; see the notes after them.", "structure": {"cell": {"a": 4.279, "b": 15.718, "c": 4.238}, "sites": [["Sc", "4i", 0, 0.3539, 0], ["Sn", "2a", 0, 0, 0], ["Sn", "2c", 0.5, 0, 0.5], ["Sn", "4j", 0, 0.1856, 0.5]], "relaxed_in": "r²SCAN", "starting_structure": "a calculated one from the Alexandria database"}, "values": {"sites": {"Sc": {"Vzz_1e21_V_per_m2": 0.71, "asymmetry": 0.04, "Vzz_axis": "along b", "isotope": "45Sc", "quadrupole_coupling_size_MHz": 3.77, "highest_NQR_line_MHz": 0.807}, "Sn1": {"Vzz_1e21_V_per_m2": 15.6, "asymmetry": 0.63}, "Sn2": {"Vzz_1e21_V_per_m2": 15.8, "asymmetry": 0.68}, "Sn3": {"Vzz_1e21_V_per_m2": 19.0, "asymmetry": 0.4}}}, "ground_state": {"method": "r²SCAN", "program": "dft", "energy_above_hull_meV_per_atom": 44, "magnetic_order": "none"}, "notes_on_the_results": {"notes": ["At Sn1, Sn2 and Sn3, a coarser mesh of k-points may change the gradient by up to a quarter, or by 0.04 × 10²¹ V/m² where it is small.", "The remaining notes are on the crystal's structure and ground state.", "The crystal lies 44 meV per atom above another structure of this formula, a measured one (COD 2003934) in space group I4_1/amd."]}, "run_times": {"this_property": ["r²SCAN single point with electric field gradients (6 atoms, 2,880 k-points): 9 s on 16 vCPUs (AMD EPYC).", "r²SCAN single point with electric field gradients (6 atoms, 1,350 k-points): 48 s on 4 vCPUs (Intel Xeon).", "Together these used 5.6 vCPU-minutes."]}}